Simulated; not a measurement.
{"formula": "La4N2Se3", "space_group": "C2/c", "property": "point defect", "of": {"defect": "Zr on La's site", "site": ["La", "8f", 0.1647, 0.422, 0.5741]}, "method": {"name": "r²SCAN+rVV10 supercell at one k-point, searched from several starting structures in PBEsol, relaxed in VASP, given its energies by single points in our DFT code, corrected for its size, and set against HSE06's band edges", "program": "VASP 6.6.1 for the supercells' structures, with our DFT code for their energies, our DFT code for the band edges and the permittivity, and pydefect 0.10.1 for the correction", "known_error": "Twenty donors' levels were 0.15 eV from measured ones on average, but the seven deeper than 0.1 eV were 0.4 off and the worst 1.4; formation energies were 0.5 eV off for Schottky and Frenkel pairs, nearly all in halides, and a like calculation of neutral oxygen vacancies was 0.8 eV off. All those tests but the oxygen vacancies' had VASP's energies for the supercells, and not our DFT code's. The cells weren't relaxed again in our DFT code, which would usually change the energies only slightly."}, "notes": ["Charges from +1 to −1 were calculated, in a supercell of 54 atoms whose images lie 10.3 Å apart. There, at one mean-value k-point, away from Γ, VASP relaxed eleven defect structures with PBEsol, and then, with r²SCAN+rVV10, the best at each charge that the defect held. A relaxation stops, often at its first step in the second functional, once it is predicted to gain under 4 meV more in the first or 8 meV in the second, and that gain is counted. One that runs out of steps may have up to 50 meV left. The size correction (after Kumagai and Oba) uses a static permittivity of 15 to 23 by axis. Of two sites it is on the one that is lowest at a charge of +1, by 0.52 eV in PBEsol. Its other charges were started only there, and on another site its levels may differ.", "The remaining notes are on the crystal's structure and ground state.", "The gap in r²SCAN+rVV10 is typically 20 to 30% too narrow, by our tests."], "caution": "Some of these results are doubtful; see the notes after them.", "values": {"host_band_gap_eV": 2.39, "stable_charges": [1, 0], "further_charges_may_be_stable": true, "transition_levels": [{"charges": "+1/0", "above_valence_band_eV": null, "below_conduction_band_eV": null}], "formation_energy_with_fermi_level_at_valence_band_top_eV": {"+1": -0.63, "0": null, "-1": 4.45}, "formation_energy_with_fermi_level_in_mid_gap_eV": 0.56, "growth_for_these_energies": {"favours_the_defect": "most", "chemical_potentials_from_elements_at_0_K_eV": {"Zr": -2.03, "La": -1.7}, "in_equilibrium_with": ["solid La₃NSe₃ (structure by analogy)", "solid ZrN from our own calculations"]}, "unpaired_electrons": {"+1": 0, "0": 1}}, "structure": {"cell": {"a": 13.347, "b": 10.342, "c": 6.57, "beta": 89.96}, "sites": [["La", "8f", 0.1255, 0.1816, 0.0295], ["La", "8f", 0.1647, 0.422, 0.5741], ["N", "8f", 0.2058, 0.3745, 0.9164], ["Se", "4e", 0, 0.4031, 0.25], ["Se", "8f", 0.1162, 0.1308, 0.5356]], "relaxed_in": "r²SCAN+rVV10", "starting_structure": "a calculated one from the Materials Project"}, "ground_state": {"method": "r²SCAN+rVV10", "program": "our DFT code", "energy_above_hull_meV_per_atom": 0, "magnetic_order": "none"}, "notes_on_the_results": {"notes": ["Aligned by the mean electrostatic potential, HSE06's valence-band top lies 0.33 eV below r²SCAN+rVV10's, and its conduction-band bottom 0.18 eV above r²SCAN+rVV10's, whose gap is 1.88 eV with the supercell's settings. Unless it is said below, a deep level stays put while those edges move, so its depth changes by that edge's shift.", "The formation energies and levels are from single points in our DFT code with r²SCAN+rVV10, at the same k-point, on the structures that VASP relaxed: the perfect cell's and the defect's at charges of +1, 0 and −1, and also as the trapped electron distorts it. The elements' energies are our DFT code's too, as the chemical potentials are. The structures, the spins, the orbitals that decide which states count and the relaxation that follows a capture are VASP's. So are r²SCAN's own gap and band edges above.", "It isn't known whether the defect can turn negative.", "At a charge of +1, it has 2 N at 2.03 to 2.09 Å and 4 Se at 2.86 to 2.97 Å, where La had 2 N at 2.37 to 2.41 Å and 4 Se at 3.06 to 3.09 Å. At a charge of 0 the defect has the localised electron. 39% of its orbital is on one Zr. The Zr's 2 bonds to N, of 2.03 to 2.09 Å, change by between −0.01 and +0.05 Å, and its 4 bonds to Se, of 2.86 to 2.97 Å, change by between −0.01 and +0.12 Å.", "The following capture's numbers are only for information, and aren't settled, since the energy of one of its two charges isn't. At a charge of 0 the defect can capture a hole from the valence-band top, which frees 2.23 eV. The atoms then move, by 1.8 amu^½ Å in mass-weighted distance, and give 0.26 eV to phonons, so the emission peaks at 1.96 eV. Of that relaxation, 0.14 eV is the correction for the cell's size, mostly for the ions' polarisation beyond it. The motion and its forces are only those within the cell. By the forces that set off that motion, the phonons' mean energy is 43 meV, and so the Huang–Rhys factor is 6.1. That makes the band 0.25 eV wide at half its height in the cold, and 0.30 eV at 300 K. The two states' parabolas cross 3.6 eV up, which is the classical barrier to capture without light. Any error in HSE06's gap passes into these energies.", "Where Zr has a partly filled d or f shell, its levels are less sure, since r²SCAN misplaces such a shell. Much of the conduction-band bottom lies on La, whose 4f levels r²SCAN+rVV10 misplaces, so the defect's levels are less sure than usual. At a charge of −1 the extra electrons spread widely from each of the search's usual starting structures that settled in PBEsol, whose conduction band lies too low. So four distorted starting structures were relaxed again at a k-point where that band lies 0.14 eV higher. None gave a settled structure with those electrons localised in the gap. A DX centre isn't ruled out.", "At a charge of 0 the electron is loosely trapped. In our tests such ones came out up to 1.1 eV deeper than in HSE06, so that charge's energy and levels aren't settled.", "These numbers aren't settled, and are only for information. With the Fermi level at the valence-band top, the formation energy came out at 1.59 eV at a charge of 0. A localised carrier's energy is from an orbital of the distorted cell without it, and moves with its band edge from r²SCAN to HSE06. Counted from the valence-band top, the runs put the level (+1/0) at 2.23 eV.", "N₂ is taken as no richer than at 1000 K and 1 bar, and all else is at 0 K. With the Fermi level less than 0.63 eV above the valence-band top its energy is below zero, so it would form until it had pushed the Fermi level back.", "At a charge of −1, where it isn't stable, the last carriers may be the band's own, which only so small a cell holds near the defect. Only the nearest neighbours are listed, so longer bonds may be left out.", "Another form of this crystal is 2 meV per atom lower, so this one may be unstable to a distortion that this supercell can't hold."]}, "run_times": {"this_property": ["Our DFT code, r²SCAN single point (18 atoms, 24 k-points): 17 s on 4 vCPUs (AMD EPYC).", "Our DFT code, r²SCAN single point (18 atoms, 90 k-points): 15 s on 16 vCPUs (AMD EPYC).", "Our DFT code, r²SCAN single point with band energies, 3 runs (18 atoms, 24 k-points): from 12 s (bands at 63 k-points) to 19 s (bands at 66 k-points) on 16 vCPUs, summing to 46 s.", "Our DFT code, r²SCAN single point with band energies (18 atoms, 24 k-points, bands at 15 k-points): 21 s on 4 vCPUs (AMD EPYC).", "Our DFT code, HSE06 single point with band energies (18 atoms, 36 k-points, bands at 5 k-points): 4.5 min on 32 vCPUs (AMD EPYC).", "Our DFT code, r²SCAN single point with band energies (18 atoms, 50 k-points, bands at 4 k-points): 31 s on 4 vCPUs (AMD EPYC).", "Our DFT code, r²SCAN DFPT Γ-point phonons, permittivity and Born charges with their ground state (18 atoms, 32 k-points, further k-points of its own for the field's response): 83 s on 16 vCPUs (AMD EPYC).", "pydefect, finite-size charge corrections, 18 runs: 2 to 3 s each on 4 vCPUs (AMD EPYC), summing to 44 s.", "Our DFT code, r²SCAN+rVV10 single point, 5 runs (54 atoms, 1 k-point): from 70 s to 3.5 min (spin-polarised) on 4 vCPUs (Intel Xeon), summing to 9.2 min.", "Our DFT code, r²SCAN+rVV10 single point with band energies, 2 runs (18 atoms, 50 k-points): 67 s (bands at 4 k-points) and 71 s (bands at 13 k-points) on 4 vCPUs (Intel Xeon).", "Its runs, timed or not, include those on the perfect crystal, and any on an element, but not those behind its hull of competing phases."]}}